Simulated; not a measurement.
{"series": "A metal's adatom takes a ligand from the terrace and desorbs (the metal and its face: W on W(110); the atoms of that element that it already has: 5; its other ligands, which are O atoms: 0; the atoms of that element on the cell's terrace: 4)", "what_changes": "the element that it takes", "about": "These values are gathered from the members' own records, and the series may have further members that aren't given here. A pair of members is compared in the methods that have both. The methods disagree on it if two put it in opposite orders, each by more than any stated margin, and it's otherwise too close to tell if one is within that margin. Signs are counted likewise. A percentage is null where the mean size is within the margin. Agreement between methods doesn't show that they're right.", "quantities": [{"quantity": "the reaction energy of the ligand's uptake, to the lowest adsorbed product found, in eV", "methods_and_checks": ["Plane-wave PAW DFT on slabs in the DFT code, with no zero-point terms. A learned potential proposed the structures, r²SCAN+rVV10 converged them, and any other method is a single point on those. This sort of step hasn't been checked against measurements. In a related check of 14 measured bonds of H, O, Cl and I atoms to metals, r²SCAN+rVV10 overbound by a mean 12% (28% in the four with a halogen), where RPBE erred by 5%. RPBE has no dispersion term, so can put a state that dispersion binds, as it does a large adsorbed molecule, far too high. The methods' agreement is therefore also counted without it."], "members": [{"member": "F", "r²SCAN+rVV10": 1.56, "rev-vdW-DF2": 1.46}, {"member": "Cl", "note": "It counts from a form of the surface 0.12 eV below the prepared one. One of its adsorbed product's ligands still sits in a hollow of the terrace.", "r²SCAN+rVV10": 3.75, "rev-vdW-DF2": 3.5, "RPBE": 3.1}]}, {"quantity": "the desorption energy of the lowest adsorbed product found, in eV", "methods_and_checks": ["Plane-wave PAW DFT on slabs in the DFT code, with no zero-point terms. A learned potential proposed the structures, r²SCAN+rVV10 converged them, and any other method is a single point on those. This sort of step hasn't been checked against measurements. In a related check of 14 measured bonds of H, O, Cl and I atoms to metals, r²SCAN+rVV10 overbound by a mean 12% (28% in the four with a halogen), where RPBE erred by 5%. RPBE has no dispersion term, so can put a state that dispersion binds, as it does a large adsorbed molecule, far too high. The methods' agreement is therefore also counted without it."], "members": [{"member": "F", "r²SCAN+rVV10": 2.34, "rev-vdW-DF2": 1.64, "RPBE": 0.07}, {"member": "Cl", "note": "One of its adsorbed product's ligands still sits in a hollow of the terrace.", "r²SCAN+rVV10": 4.09, "rev-vdW-DF2": 3.51, "RPBE": 1.29}], "agreement": {"margin": 0.03, "all methods but RPBE": {"on_each_member's_sign": {"agree": 2, "disagree": 0}, "on_each_pair's_order": {"agree": 1, "disagree": 0}}, "all methods": {"on_each_member's_sign": {"agree": 2, "disagree": 0}, "on_each_pair's_order": {"agree": 1, "disagree": 0}}, "rev-vdW-DF2 against r²SCAN+rVV10": {"on_each_member's_sign": {"agree": 2, "disagree": 0}, "on_each_pair's_order": {"agree": 1, "disagree": 0}, "mean_difference": -0.64, "mean_absolute_difference_as_percent_of_the_mean_size": 19.9, "mean_absolute_difference_in_changes_between_members_as_percent_of_their_mean_size": 6.9}, "RPBE against r²SCAN+rVV10": {"on_each_member's_sign": {"agree": 2, "disagree": 0}, "on_each_pair's_order": {"agree": 1, "disagree": 0}, "mean_difference": -2.54, "mean_absolute_difference_as_percent_of_the_mean_size": 78.8, "mean_absolute_difference_in_changes_between_members_as_percent_of_their_mean_size": 30.3}}}, {"quantity": "the reaction energy, to the product in the gas, in eV", "methods_and_checks": ["Plane-wave PAW DFT on slabs in the DFT code, with no zero-point terms. A learned potential proposed the structures, r²SCAN+rVV10 converged them, and any other method is a single point on those. This sort of step hasn't been checked against measurements. In a related check of 14 measured bonds of H, O, Cl and I atoms to metals, r²SCAN+rVV10 overbound by a mean 12% (28% in the four with a halogen), where RPBE erred by 5%. RPBE has no dispersion term, so can put a state that dispersion binds, as it does a large adsorbed molecule, far too high. The methods' agreement is therefore also counted without it."], "members": [{"member": "F", "r²SCAN+rVV10": 3.9, "rev-vdW-DF2": 3.1, "RPBE": 1.47}, {"member": "Cl", "note": "It counts from a form of the surface 0.12 eV below the prepared one. One of its adsorbed product's ligands still sits in a hollow of the terrace.", "r²SCAN+rVV10": 7.85, "rev-vdW-DF2": 7.01, "RPBE": 4.39}], "agreement": {"margin": 0.03, "all methods but RPBE": {"on_each_member's_sign": {"agree": 2, "disagree": 0}, "on_each_pair's_order": {"agree": 1, "disagree": 0}}, "all methods": {"on_each_member's_sign": {"agree": 2, "disagree": 0}, "on_each_pair's_order": {"agree": 1, "disagree": 0}}, "rev-vdW-DF2 against r²SCAN+rVV10": {"on_each_member's_sign": {"agree": 2, "disagree": 0}, "on_each_pair's_order": {"agree": 1, "disagree": 0}, "mean_difference": -0.82, "mean_absolute_difference_as_percent_of_the_mean_size": 14.0, "mean_absolute_difference_in_changes_between_members_as_percent_of_their_mean_size": 1.0}, "RPBE against r²SCAN+rVV10": {"on_each_member's_sign": {"agree": 2, "disagree": 0}, "on_each_pair's_order": {"agree": 1, "disagree": 0}, "mean_difference": -2.94, "mean_absolute_difference_as_percent_of_the_mean_size": 50.1, "mean_absolute_difference_in_changes_between_members_as_percent_of_their_mean_size": 26.1}}}]}